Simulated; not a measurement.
{"formula": "RbNa5Be8O11", "space_group": "P-1", "property": "effective masses", "method": {"name": "r²SCAN without spin–orbit coupling or phonons, as the bare bands' conductivity masses, averaged over each edge's carriers at 300 K", "program": "The DFT code and BoltzTraP2 26.3.1", "known_error": "We have no test on bands as narrow as its holes', whose masses depend strongly on the functional, and whose real carriers often hop as small polarons, while in our tests the electrons' masses of 12 semiconductors were 8% off HSE06's."}, "notes": ["A carrier's mass is the harmonic mean over directions.", "The distance to the next band is the least at one k-point, among the states within 0.1 eV of the edge.", "The calculated cell is nearly 2 copies of a smaller one. That folds the bands, so the next band can be the same one, brought from another wavevector.", "The remaining notes are on the crystal's structure and ground state.", "The gap in r²SCAN is typically 20 to 30% too narrow, by our tests."], "structure": {"cell": {"a": 6.422, "b": 9.436, "c": 10.577, "alpha": 64.39, "beta": 89.39, "gamma": 70.19}, "sites": [["Rb", "2i", 0.2474, 0.265, 0.438], ["Na", "2i", 0.0899, 0.8636, 0.644], ["Na", "2i", 0.1283, 0.3601, 0.1278], ["Na", "2i", 0.2467, 0.0551, 0.0178], ["Na", "2i", 0.2512, 0.5552, 0.5273], ["Na", "2i", 0.262, 0.7663, 0.9619], ["Be", "2i", 0.0393, 0.1569, 0.7159], ["Be", "2i", 0.095, 0.6556, 0.2014], ["Be", "2i", 0.2155, 0.3914, 0.8532], ["Be", "2i", 0.2759, 0.8876, 0.3496], ["Be", "2i", 0.3331, 0.2182, 0.7409], ["Be", "2i", 0.3865, 0.7146, 0.2276], ["Be", "2i", 0.4455, 0.5882, 0.7746], ["Be", "2i", 0.4942, 0.9073, 0.7544], ["O", "2i", 0.0168, 0.3524, 0.9276], ["O", "2i", 0.0689, 0.8556, 0.4135], ["O", "2i", 0.0705, 0.3473, 0.678], ["O", "2i", 0.1249, 0.8419, 0.1644], ["O", "2i", 0.2132, 0.5732, 0.7811], ["O", "2i", 0.2875, 0.065, 0.2884], ["O", "2i", 0.304, 0.0403, 0.78], ["O", "2i", 0.3621, 0.5392, 0.2558], ["O", "2i", 0.4341, 0.2353, 0.8762], ["O", "2i", 0.4687, 0.7415, 0.7812], ["O", "2i", 0.4842, 0.7315, 0.3614]], "relaxed_in": "r²SCAN", "starting_structure": "a measured one from the Crystallography Open Database"}, "values": {"electron_mass_mₑ": 0.58, "electron_masses_by_direction_mₑ": {"at 15° from the normal to the ab plane": 0.46, "along b": 0.64, "at 24° from the normal to the bc plane": 0.68}, "electron_density_of_states_mass_mₑ": 0.57, "effective_density_of_conduction_states_at_300_K_per_cm3": 1.1e+19, "distance_to_the_next_conduction_band_eV": 1.56, "hole_mass_mₑ": 13, "hole_masses_by_direction_mₑ": {"at 9° from a": 8.4, "at 16° from c": 16, "at 18° from the normal to the ac plane": 23}, "hole_density_of_states_mass_mₑ": 16, "effective_density_of_valence_states_at_300_K_per_cm3": 1.5e+21, "distance_to_the_next_valence_band_eV": 0.0}, "ground_state": {"method": "r²SCAN", "program": "dft", "energy_above_hull_meV_per_atom": 0, "magnetic_order": "none"}, "run_times": {"this_property": ["r²SCAN single point with band energies, 6 runs (50 atoms, 24 k-points): from 10 s (bands at 1 k-point) to 78 s (bands at 320 k-points) on 16 vCPUs, summing to 4.6 min.", "BoltzTraP2, band interpolation and Boltzmann transport (50 atoms, 11 bands, 593 irreducible k-points): 11 s on 4 vCPUs (Intel Xeon).", "Together these used 74 vCPU-minutes."]}}